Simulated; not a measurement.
{"material": "amorphous SiO₂/largely crystalline HfO₂ with an oxide layer of 75% P and 25% Sr", "family": "dipole layers between amorphous silica and largely crystalline hafnia", "design": {"dopant": "Sr", "codopant": "P", "share": 75}, "added_cations_1e14_per_cm2": {"P": 5.44, "Sr": 1.81}, "method": "Learned potentials made this structure. NEP89 quenched the two films, and PET-MAD relaxed them, and then, with every mass set to 25 u, melted the middle of the stack at 5000 K, held it at 3200 K for 4.5 ps, cooled it to 1400 K in 9 ps and then to 100 K, and relaxed it. r²SCAN at 500 eV (PAW, Γ point, dipole correction) then relaxed it for up to 12 steps, towards 0.12 eV/Å. Atoms tagged 0 stayed where the potentials put them, and those tagged 2 moved as one body. The undoped stacks' and crystalline oxides' values were calculated beforehand in the DFT code, with the same PAW files. A threshold shift is the vacuum step of a blank, which is the same stack with a layer of HfO₂, less this stack's. In trials with P alone, no chain of bonds joined the silica to the hafnia in 3 of 16 cells. The shift of such a cell is that of two separate faces with the oxide between them, and not of a bonded gate stack.", "check_against_measurements": "This method missed its check: for six elements, differences between mean shifts were 0.32 V off, where 0.25 was allowed and predicting no change gives 0.44. That supports a large change's direction, and not its size. The other quantities are unchecked. No measured shift was compared for P. Measured with Sr alone, in other stacks: the most negative of five caps of unknown dose (Kirsch et al., Applied Physics Letters, 2008), whose shifts were 0.25 to 0.6 V in size (Sivasubramani et al., VLSI Symposium 2007).", "limits": "There is no silicon channel, gate metal or fixed charge, and the layer was put at the interface by hand. The potentials have no explicit long-range electrostatics. PET-MAD's energies favour large dipoles more than r²SCAN's do, so it probably exaggerates differences between layers. The slab's free faces can set its gap. The melt's height is fixed by an assumed volume for each oxide, which the added thickness mostly repeats.", "note": "This is one small glass. Its step scatters from glass to glass by 0.6 to 1.2 V, depending on the layer, so only the mean of many is a prediction. A state's shares are as the DFT code divides it among the atoms, and another division would give other shares.", "zero_of_the_shifts": "The blank only adds HfO₂ to HfO₂, which should shift nothing, yet its vacuum step lies 0.26 ± 0.05 V from that of the stack with no layer, for an unknown cause. So the zero of these shifts is unsure by about that much, and those from the blank were mostly more negative than the measured ones.", "threshold_shift_of_all_cells_V": {"mean": -0.526, "standard_error": 0.096, "cells": 126, "mean_from_the_stack_with_no_layer": -0.262}, "r2SCAN": {"vacuum_step_hafnia_less_silica_eV": -1.622, "slab_gap_eV": 3.438, "highest_filled_state_shares": {"O": 0.94, "Si": 0.04, "Hf": 0.0, "P": 0.0, "Sr": 0.02}, "lowest_empty_state_shares": {"O": 0.42, "Si": 0.0, "Hf": 0.57, "P": 0.0, "Sr": 0.0}, "threshold_shift_V": 0.888, "largest_force_left_eV_per_angstrom": 0.062, "dopants": {"P": {"effective_coordination_number": 3.84, "oxygen_bond_angstrom": 1.535, "share_of_its_oxygens_on_Si": 0.27, "share_of_its_oxygens_on_Hf": 0.27}, "Sr": {"effective_coordination_number": 4.16, "oxygen_bond_angstrom": 2.431, "share_of_its_oxygens_on_Si": 0.11, "share_of_its_oxygens_on_Hf": 0.0}}, "Si_O_Si_bridges": 42, "oxygens_on_one_Si": 12, "O_O_bonds": 0}, "structure_from_the_learned_potentials": {"cell_angstrom": [10.5, 10.5, 30.0], "elements": "O O Si O O O O O O O Si O O O Si Si O O Si Si O O Si Si O O Si O Si Si O Si Si Si Si Si O Si Si O Si O Si O O O O O Si O O O O O O Si O O O O O O O Si O O Si O O O O O O Hf Hf Hf O O O Hf O O O O O Hf O O O Hf Hf Hf O O O Hf O O O O O Hf O O O O O O O Hf O O O O Hf O Hf O O Hf Hf O O O Hf O O O O O Hf O Hf Hf Hf Hf O Hf O O O Hf O Hf O P O O O O O P O O Sr O P O P O P O P O Sr O O O O", "tags": "1010001011010010111101101000001110001111111110101111000010000010000101112211222121112211111212222121121221212212111112122111222222211112111222211111111111111111111111111", "positions_angstrom": [[8.449, 8.74, 9.917], [10.096, 2.97, 5.981], [1.121, 9.79, 11.133], [10.276, 7.886, 8.104], [8.275, 9.634, 7.461], [0.673, 5.413, 7.223], [7.212, 2.82, 9.983], [6.567, 9.819, 5.316], [1.03, 6.39, 9.676], [10.142, 9.502, 11.723], [7.968, 6.648, 6.33], [6.002, 8.941, 14.235], [10.433, 0.871, 7.526], [6.603, 4.826, 8.322], [6.259, 8.191, 12.854], [10.237, 1.318, 5.971], [4.016, 0.041, 10.774], [8.362, 2.748, 12.286], [8.219, 1.953, 10.91], [3.846, 8.931, 10.873], [8.426, 7.992, 5.474], [3.403, 2.549, 11.09], [5.189, 9.23, 15.604], [3.906, 7.888, 7.88], [7.966, 4.785, 13.52], [9.047, 0.356, 5.346], [1.273, 0.52, 8.356], [5.052, 3.951, 6.5], [8.095, 9.594, 5.848], [8.754, 8.41, 8.413], [5.014, 4.32, 10.245], [3.198, 1.103, 11.694], [3.797, 3.39, 9.768], [2.573, 0.771, 5.817], [4.541, 2.48, 6.951], [5.128, 10.182, 5.981], [1.63, 0.694, 11.759], [9.255, 6.154, 17.564], [8.567, 9.503, 11.313], [10.024, 3.42, 14.067], [6.553, 4.301, 9.861], [4.957, 8.319, 11.894], [1.66, 5.124, 10.479], [2.646, 4.419, 9.343], [2.344, 5.52, 11.812], [2.347, 10.496, 7.252], [6.364, 6.582, 13.14], [4.578, 6.407, 7.731], [0.097, 2.893, 9.504], [0.483, 3.982, 10.609], [7.179, 5.219, 11.136], [9.641, 1.781, 10.184], [7.896, 7.128, 7.899], [5.435, 1.147, 6.663], [3.135, 2.264, 6.155], [9.962, 4.317, 6.943], [7.798, 0.426, 11.219], [4.354, 2.448, 8.558], [2.32, 7.533, 7.641], [6.473, 6.124, 5.973], [8.878, 5.3, 6.22], [1.109, 0.936, 5.136], [4.11, 8.348, 9.409], [0.96, 6.769, 8.116], [9.624, 3.639, 8.39], [4.681, 8.892, 6.866], [5.628, 5.337, 7.124], [1.434, 2.023, 9.024], [3.78, 10.468, 5.057], [2.313, 8.695, 11.428], [2.367, 7.642, 17.809], [1.08, 9.925, 9.509], [5.743, 5.697, 22.932], [6.998, 2.195, 24.514], [8.296, 3.582, 18.602], [6.318, 1.993, 20.889], [8.466, 5.699, 23.119], [5.744, 2.195, 22.932], [5.706, 0.446, 24.889], [0.296, 9.156, 20.787], [5.704, 7.452, 24.888], [2.348, 1.95, 20.07], [1.549, 7.171, 20.578], [6.607, 7.29, 19.798], [0.451, 3.947, 24.88], [9.582, 7.447, 23.407], [3.621, 0.666, 17.625], [9.661, 7.516, 21.312], [6.837, 2.853, 17.52], [3.403, 3.708, 19.627], [5.285, 1.7, 17.12], [7.0, 9.194, 24.514], [2.127, 9.495, 19.981], [3.218, 2.198, 23.128], [5.746, 9.192, 22.93], [9.58, 3.947, 23.406], [0.452, 0.446, 24.881], [5.988, 10.206, 16.64], [8.468, 9.196, 23.12], [4.586, 3.898, 21.264], [7.703, 8.63, 12.342], [4.33, 7.45, 23.418], [7.131, 0.275, 21.418], [8.147, 7.445, 24.937], [2.892, 3.947, 24.94], [8.126, 7.307, 17.363], [5.704, 3.949, 24.889], [4.703, 9.05, 19.22], [8.145, 3.947, 24.932], [1.743, 9.196, 24.514], [9.736, 3.946, 21.332], [0.45, 7.447, 24.881], [4.184, 5.714, 19.454], [7.155, 9.817, 19.004], [5.759, 5.671, 20.752], [9.447, 5.717, 19.145], [0.425, 2.414, 20.64], [0.494, 5.691, 22.924], [4.994, 2.014, 19.354], [1.744, 5.695, 24.512], [6.999, 5.697, 24.513], [10.065, 2.688, 18.922], [4.641, 0.324, 21.248], [10.294, 0.55, 21.316], [9.581, 0.448, 23.408], [3.216, 9.2, 23.128], [2.892, 0.448, 24.943], [3.216, 5.699, 23.126], [0.491, 2.195, 22.926], [8.147, 0.446, 24.935], [4.332, 0.448, 23.419], [1.634, 4.351, 20.306], [6.494, 8.218, 17.922], [6.022, 9.236, 20.88], [3.491, 0.387, 19.481], [4.332, 3.949, 23.417], [0.173, 6.779, 16.99], [3.22, 7.597, 19.65], [3.844, 3.524, 17.559], [0.493, 9.192, 22.926], [8.464, 2.196, 23.12], [1.745, 2.196, 24.512], [2.89, 7.447, 24.941], [0.143, 5.726, 20.774], [2.117, 6.929, 15.374], [3.387, 0.828, 14.678], [2.95, 4.11, 15.233], [7.984, 1.532, 19.53], [9.562, 9.808, 19.303], [3.759, 9.846, 15.106], [3.823, 0.92, 13.175], [8.443, 0.221, 18.761], [5.171, 7.846, 16.464], [8.805, 4.726, 16.991], [10.295, 1.79, 15.852], [5.531, 4.281, 12.917], [2.584, 3.866, 16.639], [1.492, 2.939, 17.019], [6.706, 5.127, 12.653], [1.942, 1.04, 14.874], [8.576, 3.266, 13.76], [8.701, 0.533, 17.333], [1.725, 6.71, 16.773], [4.426, 1.764, 15.319], [3.537, 5.749, 13.671], [4.573, 7.493, 21.335], [2.161, 5.286, 17.347], [6.996, 4.056, 20.226], [7.793, 2.45, 14.718]]}, "structure_after_r2SCAN": {"cell_angstrom": [10.5, 10.5, 30.0], "elements": "O O Si O O O O O O O Si O O O Si Si O O Si Si O O Si Si O O Si O Si Si O Si Si Si Si Si O Si Si O Si O Si O O O O O Si O O O O O O Si O O O O O O O Si O O Si O O O O O O Hf Hf Hf O O O Hf O O O O O Hf O O O Hf Hf Hf O O O Hf O O O O O Hf O O O O O O O Hf O O O O Hf O Hf O O Hf Hf O O O Hf O O O O O Hf O Hf Hf Hf Hf O Hf O O O Hf O Hf O P O O O O O P O O Sr O P O P O P O P O Sr O O O O", "tags": "1010001011010010111101101000001110001111111110101111000010000010000101112211222121112211111212222121121221212212111112122111222222211112111222211111111111111111111111111", "positions_angstrom": [[8.448, 8.741, 9.922], [10.096, 2.97, 5.981], [1.137, 9.785, 11.143], [10.276, 7.886, 8.104], [8.275, 9.634, 7.461], [0.673, 5.413, 7.223], [7.238, 2.832, 10.006], [6.567, 9.819, 5.316], [1.046, 6.393, 9.677], [10.15, 9.506, 11.73], [7.968, 6.648, 6.33], [6.042, 8.891, 14.325], [10.433, 0.871, 7.526], [6.603, 4.826, 8.322], [6.27, 8.196, 12.902], [10.237, 1.318, 5.971], [4.052, 0.031, 10.831], [8.393, 2.74, 12.317], [8.25, 1.963, 10.925], [3.865, 8.919, 10.89], [8.426, 7.992, 5.474], [3.408, 2.535, 11.095], [5.283, 9.3, 15.701], [3.906, 7.888, 7.88], [8.077, 4.844, 13.471], [9.047, 0.356, 5.346], [1.273, 0.52, 8.356], [5.052, 3.951, 6.5], [8.095, 9.594, 5.848], [8.754, 8.41, 8.413], [5.032, 4.297, 10.27], [3.23, 1.1, 11.736], [3.807, 3.382, 9.777], [2.573, 0.771, 5.817], [4.541, 2.48, 6.951], [5.128, 10.182, 5.981], [1.667, 0.67, 11.802], [9.414, 6.611, 17.785], [8.572, 9.504, 11.318], [10.204, 3.518, 13.932], [6.564, 4.303, 9.864], [4.967, 8.327, 11.942], [1.685, 5.137, 10.487], [2.672, 4.426, 9.355], [2.383, 5.532, 11.818], [2.347, 10.496, 7.252], [6.393, 6.582, 13.147], [4.578, 6.407, 7.731], [0.114, 2.906, 9.502], [0.506, 3.996, 10.606], [7.193, 5.234, 11.131], [9.67, 1.795, 10.201], [7.896, 7.128, 7.899], [5.435, 1.147, 6.663], [3.135, 2.264, 6.155], [9.962, 4.317, 6.943], [7.821, 0.437, 11.23], [4.354, 2.448, 8.558], [2.32, 7.533, 7.641], [6.473, 6.124, 5.973], [8.878, 5.3, 6.22], [1.109, 0.936, 5.136], [4.129, 8.354, 9.416], [0.96, 6.769, 8.116], [9.624, 3.639, 8.39], [4.681, 8.892, 6.866], [5.628, 5.337, 7.124], [1.442, 2.029, 9.014], [3.78, 10.468, 5.057], [2.326, 8.685, 11.425], [2.327, 7.626, 18.084], [1.085, 9.94, 9.523], [5.836, 5.995, 23.182], [7.091, 2.493, 24.763], [8.208, 3.738, 18.707], [6.312, 2.268, 21.105], [8.559, 5.997, 23.368], [5.836, 2.494, 23.181], [5.799, 0.744, 25.138], [0.345, 9.453, 21.035], [5.797, 7.75, 25.138], [2.37, 2.219, 20.23], [1.758, 7.495, 21.064], [6.676, 7.546, 19.988], [0.544, 4.246, 25.13], [9.675, 7.745, 23.656], [3.694, 0.77, 17.824], [9.753, 7.815, 21.586], [6.812, 2.982, 17.59], [3.485, 3.951, 19.83], [5.259, 1.819, 17.217], [7.093, 9.492, 24.763], [2.108, 9.74, 20.076], [3.311, 2.496, 23.377], [5.839, 9.49, 23.18], [9.673, 4.245, 23.655], [0.545, 0.745, 25.13], [6.062, 10.364, 16.678], [8.561, 9.494, 23.369], [4.693, 4.143, 21.489], [7.701, 8.658, 12.368], [4.423, 7.748, 23.668], [7.141, 0.558, 21.635], [8.24, 7.743, 25.186], [2.985, 4.245, 25.19], [8.295, 7.783, 17.584], [5.797, 4.248, 25.138], [4.72, 9.29, 19.464], [8.238, 4.245, 25.182], [1.836, 9.494, 24.763], [9.835, 4.312, 21.583], [0.543, 7.745, 25.13], [4.25, 5.958, 19.672], [7.116, 10.151, 19.166], [5.813, 5.956, 20.972], [10.01, 6.472, 19.277], [0.47, 2.751, 20.857], [0.587, 5.989, 23.174], [5.014, 2.261, 19.546], [1.837, 5.993, 24.762], [7.092, 5.995, 24.763], [10.052, 3.065, 19.202], [4.667, 0.603, 21.475], [10.376, 0.853, 21.551], [9.674, 0.746, 23.657], [3.308, 9.498, 23.377], [2.984, 0.746, 25.192], [3.309, 5.997, 23.376], [0.584, 2.493, 23.175], [8.24, 0.744, 25.185], [4.425, 0.746, 23.669], [1.755, 4.622, 20.565], [6.562, 8.486, 18.122], [6.05, 9.51, 21.109], [3.503, 0.631, 19.702], [4.425, 4.248, 23.666], [0.228, 6.988, 16.834], [3.254, 7.839, 19.872], [3.739, 3.624, 17.743], [0.586, 9.49, 23.175], [8.557, 2.494, 23.369], [1.838, 2.495, 24.762], [2.983, 7.745, 25.191], [0.317, 6.056, 21.019], [2.426, 6.997, 15.603], [3.439, 0.872, 14.731], [2.888, 4.141, 15.409], [7.983, 1.807, 19.76], [9.508, 10.062, 19.608], [3.861, 9.914, 15.173], [3.866, 0.989, 13.228], [8.454, 0.5, 19.003], [5.276, 7.999, 16.675], [8.72, 5.198, 17.459], [10.321, 1.782, 15.793], [5.628, 4.26, 12.971], [2.473, 3.907, 16.806], [1.408, 2.926, 17.12], [6.766, 5.14, 12.657], [1.988, 1.036, 14.922], [8.743, 3.356, 13.722], [8.801, 0.844, 17.6], [1.783, 6.787, 16.912], [4.424, 1.845, 15.405], [3.539, 5.634, 13.738], [4.673, 7.755, 21.57], [1.974, 5.307, 17.487], [7.038, 4.346, 20.328], [8.051, 2.588, 14.795]]}, "run_times": ["melt and quench of 2 cells with the learned potential PET-MAD, 64 runs (169 atoms): 3,320 to 8,867 s each on 4 vCPUs (AMD EPYC).", "r²SCAN relaxation, 127 runs (169 atoms): 142 to 1,340 s each on 16 vCPUs (AMD EPYC, Intel Xeon).", "HSE06 single point, 4 runs (169 atoms): 420 to 1,516 s each on 16 vCPUs (AMD EPYC, Intel Xeon)."]}